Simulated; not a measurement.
{"formula": "Si2CN4", "space_group": "Aea2", "property": "a dopant's or impurity's charge states, levels and formation energy", "of": {"defect": "Hf on Si's site"}, "series": ["Guests on Si's site in Si2CN4 (Aea2)", "Hf on Si's site in different crystals"], "results": {"r²SCAN": {"method": {"name": "r²SCAN supercell at one k-point, searched from several starting structures in PBEsol, with more supplied afterwards, corrected for its size, and set against HSE06's band edges, with the energies of the states that are stable or nearly so from a larger supercell of 168 atoms", "program": "VASP 6.6.1 for the supercells and the alignment of the band edges, and our DFT code for the host's permittivities, gap in HSE06 and competing phases, with our own scripts for the search, the relaxations and the size correction", "known_error": "As it's run here, against 33 measured levels of 4d and 5d metals on a site (21 in Si or Ge), this method was 0.18 eV off on average, or 14% of the gap (35% at worst), and mostly too high, where guessing mid-gap is 26% off. Any that it didn't find in the gap (5) count as at its edge. That passed our mark. The tests of the method as it's run here weren't blind: the calculation, and our rules for which values count, were refined after results on those cases had been seen, though nothing was fitted to them. Formation energies were checked only for 8 interstitial 3d metals in Si, and were 0.43 eV (16%) from measured ones on average, and mostly too low.", "formation_energies": "They are VASP's, all raised by 0.13 eV, which is our DFT code's difference from it on single points at a charge of 0, each with its own elements. That is because VASP's PAW files here are lighter. At a charge of −4 the shifted energy still lies about 0.12 eV below our DFT code's."}, "values": {"host_band_gap_in_HSE06_eV": 5.77, "stable_charges": [0, -2], "further_charges_may_be_stable": true, "transition_levels": [{"charges": "0/-2", "above_valence_band_eV": 4.72, "below_conduction_band_eV": 1.05}], "formation_energy_with_fermi_level_at_valence_band_top_eV": {"0": 1.31, "-1": 6.25, "-2": 10.76}, "formation_energy_with_fermi_level_in_mid_gap_eV": 1.31, "growth_for_these_energies": {"chemical_potentials_from_elements_at_0_K_eV": {"Hf": -4.51, "Si": -2.98}, "in_equilibrium_with": ["the phases into which the crystal would decompose, in its place", "elemental C", "solid Si₃N₄ from the Materials Project", "solid Hf₂(CN₂)N₂ from our own calculations"]}, "capture_of_a_carrier": {"charge_before": -2, "captures": "hole", "zero_phonon_line_eV": 4.51, "relaxation_energy_eV": 2.51, "mean_phonon_energy_meV": null, "huang_rhys_factor": null, "classical_barrier_to_nonradiative_capture_eV": null, "emission_peak_if_radiative_eV": 2.0, "emission_width_at_300_K_eV": null}}, "bader_charges": {"method": "Bader's partition of r²SCAN's density in our DFT code, on VASP's structures and spins, in units of e. They are usually much smaller than formal charges.", "by_the_cell's_charge": {"0": {"guest": 2.46, "atom_that_it_replaces": 3.25, "nearest_neighbours": [{"element": "N", "count": 4, "mean_charge": -2.04, "in_the_perfect_crystal": -2.26}]}, "−2": {"guest": 2.49, "atom_that_it_replaces": 3.25, "nearest_neighbours": [{"element": "N", "count": 4, "mean_charge": -2.05, "in_the_perfect_crystal": -2.26}]}, "−4": {"guest": 2.43, "atom_that_it_replaces": 3.25, "nearest_neighbours": [{"element": "N", "count": 4, "mean_charge": -2.05, "in_the_perfect_crystal": -2.26}]}}}, "second_code": {"method": "Our DFT code repeated the stable states in r²SCAN as single points on VASP's structures and spins, with its own PAW files and its own energies of the elements. It then searched each for a lower electronic state, with the spin free and the atoms held. The structures, the band edges, any change in a larger supercell and any hydrogen-like estimate are taken from the first calculation, so those aren't checked. For a localised carrier only the closed shell at its structure was repeated, since its energy is taken from that.", "levels_above_valence_band": {"(0/−2)": {"VASP_eV": 4.72, "dft_eV": 4.76, "difference_as_percent_of_the_gap": 0.6}}, "formation_energy_from_the_elements_in_mid_gap": {"VASP_eV": -0.36, "dft_eV": -0.22, "difference_as_percent": 37.4}, "search_by_charge": {"0": "It found no state more than 0.05 eV lower.", "−2": "It found no state more than 0.05 eV lower.", "−4": "It found no state more than 0.05 eV lower."}}}, "HSE06": {"method": {"name": "HSE06 supercell at one k-point, with the atoms relaxed from where r²SCAN left them after a search in PBEsol, and also from where the other hybrid did, and from the structures that were supplied afterwards, and corrected for its size, with r²SCAN's changes of energy in a larger supercell of 168 atoms", "program": "Our DFT code, after the semilocal runs in VASP 6.6.1, with our own scripts for the search, the relaxations and the size correction", "known_error": "As it's run here, against 33 measured levels of 4d and 5d metals on a site (21 in Si or Ge), this method was 0.12 eV off on average, or 10% of the gap (32% at worst), and mostly too high, where guessing mid-gap is 26% off. Any that it didn't find in the gap (6) count as at its edge. That passed our mark. The tests of the method as it's run here weren't blind: the calculation, and our rules for which values count, were refined after results on those cases had been seen, though nothing was fitted to them."}, "values": {"stable_charges": null, "transition_levels": null}}, "DD-RSH-CAM": {"method": {"name": "DD-RSH-CAM supercell at one k-point, with the atoms relaxed from where r²SCAN left them after a search in PBEsol, and also from where the other hybrid did, and from the structures that were supplied afterwards, and corrected for its size, with r²SCAN's changes of energy in a larger supercell of 168 atoms", "program": "Our DFT code, after the semilocal runs in VASP 6.6.1, with our own scripts for the search, the relaxations and the size correction", "known_error": "As it's run here, against 31 measured levels of 4d and 5d metals on a site (21 in Si or Ge), this method was 0.17 eV off on average, or 13% of the gap (32% at worst), and mostly too high, where guessing mid-gap is 25% off. Any that it didn't find in the gap (6) count as at its edge. That passed our mark. It gave no value for 2 more. The tests of the method as it's run here weren't blind: the calculation, and our rules for which values count, were refined after results on those cases had been seen, though nothing was fitted to them."}, "values": {"host_band_gap_eV": 7.46, "stable_charges": null, "transition_levels": [{"charges": "+1/0", "above_valence_band_eV": null, "below_conduction_band_eV": null}, {"charges": "0/-2", "above_valence_band_eV": 5.86, "below_conduction_band_eV": 1.6}, {"charges": "-2/-4", "above_valence_band_eV": null, "below_conduction_band_eV": null}]}}}, "agreement": "This defect has no settled list of stable charges in HSE06 or DD-RSH-CAM, so the functionals aren't compared on those, or on whether it has donor or acceptor levels. The one level that can be compared is (0/−2): r²SCAN and DD-RSH-CAM put it 82% and 79% of the way up their gaps, and differ by 3% of the gap. Levels that aren't settled in HSE06 and DD-RSH-CAM are left out of this comparison, and may differ more. These results aren't independent: they share the structures that were supplied, the hybrids otherwise start from r²SCAN's structures and spins, or from each other's, and try no other charge, and r²SCAN takes HSE06's band edges. At a charge of −2 the two hybrids ended in different structures. Each tried the other's only where its notes say so, and no value of r²SCAN's comes from either.", "formation_energy_from_the_elements_in_mid_gap": {"about": "The guest comes from its element at 0 K, and any atom that it replaces returns to its own, so no compound limits their chemical potentials. The Fermi level is in the middle of HSE06's gap, and each method has its own lowest charge there. The elements have r²SCAN's structures and magnetic orders in each method, but for weak moments and moves worth under 0.05 eV, and any change that r²SCAN found in a larger supercell is added in each. Unless it's noted otherwise, the r²SCAN and rev-vdW-DF2 values are VASP's, shifted by our DFT code's difference from it on single points in r²SCAN. The HSE06 value comes from the same code and supercells as its levels, with no dispersion forces. The rev-vdW-DF2 value comes from single points in VASP on r²SCAN's structures and spins, at each charge within 0.5 eV of the lowest in r²SCAN. HSE06's and rev-vdW-DF2's formation energies haven't been checked against measurements.", "r²SCAN": {"program": "VASP, shifted towards our DFT code", "charge": 0, "energy_eV": -0.22}, "HSE06": {"no_value": "It isn't settled in this method."}, "rev-vdW-DF2": {"program": "VASP, shifted towards our DFT code", "charge": 0, "energy_eV": -0.04}, "agreement": {"on_the_sign": "too near zero to tell", "spread_eV": 0.18, "spread_as_percent_of_the_mean_size": 138}}, "explaining_quantities": {"about": "These are for the first supercell, and the charges that came out stable, except those whose energy is only an estimate. Each functional relaxes from the last one's structure, and stops once it's predicted to gain under 8 meV more (16 in r²SCAN, after its first step), so distances may be a few hundredths of an Å off its own minimum, or still the last one's. One k-point can split bonds that should be equal, by as much as 6% for a soft centre in a narrow gap, and so a splitting of that size doesn't show a real distortion. A guest's move off its site may be false too. Orbitals are Kohn–Sham ones at the supercell's one k-point, which misses the band edges, and count from that functional's own valence-band top with no correction for the cell's charge, so they aren't transition levels. The nearest atoms needn't all be bonded.", "host_band_edges_on_r²SCAN's_structure_with_the_mean_potentials_aligned": {"r²SCAN": {"valence_band_top_eV": 0.0, "conduction_band_bottom_eV": 4.94}, "HSE06": {"valence_band_top_eV": -0.61, "conduction_band_bottom_eV": 5.17}}, "host_static_permittivity_in_r²SCAN_principal_values": [5.0, 5.1, 8.9], "r²SCAN": {"moments_and_shares": "within VASP's atomic spheres", "nearest_atoms_of_the_replaced_atom_Å": {"N": [1.69, 1.72, 1.73, 1.73]}, "by_charge": {"+1": {"is_settled": false, "nearest_atoms_Å": {"N": [2.0, 2.01, 2.02, 2.02]}, "guest_off_its_site_Å": 0.27, "largest_move_of_a_host_atom_Å": 0.76, "percent_of_the_trapped_carrier_on_the_guest": 1}, "0": {"nearest_atoms_Å": {"N": [2.0, 2.01, 2.01, 2.02]}, "guest_off_its_site_Å": 0.28, "largest_move_of_a_host_atom_Å": 0.78, "the_cell's_moment_μB": 0, "highest_filled_orbital": {"eV": -0.05, "percent_on_the_guest": 1}, "lowest_empty_orbital": {"eV": 4.52, "percent_on_the_guest": 69}}, "-2": {"nearest_atoms_Å": {"N": [1.98, 2.03, 2.06, 2.11]}, "guest_off_its_site_Å": 0.49, "largest_move_of_a_host_atom_Å": 1.21, "the_cell's_moment_μB": 0, "highest_filled_orbital": {"eV": 1.19, "percent_on_the_guest": 0}, "lowest_empty_orbital": {"eV": 4.12, "percent_on_the_guest": 27}}, "-4": {"is_settled": false, "nearest_atoms_Å": {"N": [2.01, 2.01, 2.02, 2.02]}, "guest_off_its_site_Å": 0.23, "largest_move_of_a_host_atom_Å": 1.12, "the_cell's_moment_μB": 0, "highest_filled_orbital": {"eV": 1.46, "percent_on_the_guest": 0}, "lowest_empty_orbital": {"eV": 4.32, "percent_on_the_guest": 7}}}}, "HSE06": {"moments_and_shares": "Hirshfeld's and Voronoi's, in our DFT code", "nearest_atoms_of_the_replaced_atom_Å": {"N": [1.69, 1.72, 1.73, 1.73]}, "by_charge": {"0": {"is_settled": false, "nearest_atoms_Å": {"N": [2.01, 2.02, 2.02, 2.02]}, "guest_off_its_site_Å": 0.28, "largest_move_of_a_host_atom_Å": 0.77, "the_cell's_moment_μB": 0, "highest_filled_orbital": {"eV": -0.07, "percent_on_the_guest": 0}, "lowest_empty_orbital": {"eV": 5.43, "percent_on_the_guest": 41}}, "-2": {"is_settled": false, "nearest_atoms_Å": {"N": [1.98, 2.03, 2.06, 2.12]}, "guest_off_its_site_Å": 0.47, "largest_move_of_a_host_atom_Å": 1.2, "the_cell's_moment_μB": 0, "highest_filled_orbital": {"eV": 1.17, "percent_on_the_guest": 0}, "lowest_empty_orbital": {"eV": 5.11, "percent_on_the_guest": 16}}, "-4": {"is_settled": false, "nearest_atoms_Å": {"N": [2.01, 2.01, 2.02, 2.03]}, "guest_off_its_site_Å": 0.22, "largest_move_of_a_host_atom_Å": 1.12, "the_cell's_moment_μB": 0, "highest_filled_orbital": {"eV": 1.38, "percent_on_the_guest": 0}, "lowest_empty_orbital": {"eV": 5.22, "percent_on_the_guest": 19}}}}, "DD-RSH-CAM": {"moments_and_shares": "Hirshfeld's and Voronoi's, in our DFT code", "nearest_atoms_of_the_replaced_atom_Å": {"N": [1.69, 1.72, 1.73, 1.73]}, "by_charge": {"+1": {"is_settled": false, "nearest_atoms_Å": {"N": [2.0, 2.01, 2.01, 2.02]}, "guest_off_its_site_Å": 0.25, "largest_move_of_a_host_atom_Å": 0.74, "the_cell's_moment_μB": 1, "moment_on_the_guest_μB": 0.0, "highest_filled_orbital": {"eV": 0.01, "percent_on_the_guest": 0}, "lowest_empty_orbital": {"eV": 2.04, "percent_on_the_guest": 0}}, "0": {"is_settled": false, "nearest_atoms_Å": {"N": [1.99, 2.01, 2.01, 2.02]}, "guest_off_its_site_Å": 0.25, "largest_move_of_a_host_atom_Å": 0.72, "the_cell's_moment_μB": 0, "highest_filled_orbital": {"eV": -0.1, "percent_on_the_guest": 0}, "lowest_empty_orbital": {"eV": 7.09, "percent_on_the_guest": 39}}, "-2": {"is_settled": false, "nearest_atoms_Å": {"N": [1.97, 2.02, 2.02, 2.04]}, "guest_off_its_site_Å": 0.28, "largest_move_of_a_host_atom_Å": 1.13, "the_cell's_moment_μB": 0, "highest_filled_orbital": {"eV": 1.37, "percent_on_the_guest": 0}, "lowest_empty_orbital": {"eV": 6.92, "percent_on_the_guest": 25}}, "-4": {"is_settled": false, "nearest_atoms_Å": {"N": [2.0, 2.01, 2.02, 2.02]}, "guest_off_its_site_Å": 0.2, "largest_move_of_a_host_atom_Å": 1.1, "the_cell's_moment_μB": 0, "highest_filled_orbital": {"eV": 1.34, "percent_on_the_guest": 0}, "lowest_empty_orbital": {"eV": 6.87, "percent_on_the_guest": 20}}}}}, "structure": {"host": {"relaxed_in": "r²SCAN", "relaxed_by": "our DFT code", "cell": {"a": 5.467, "b": 13.926, "c": 4.85}, "sites": [["Si", "8b", 0.097, 0.2023, 0], ["C", "4a", 0, 0, 0.0491], ["N", "8b", 0.0282, 0.0856, 0.0553], ["N", "8b", 0.1257, 0.228, 0.6543]], "starting_structure": "a calculated one from the Materials Project"}, "defect_in_r²SCAN": {"supercell_vectors_Å": [[10.935, 0.0, 0.0], [5.467, -6.963, -7.274], [5.467, 6.963, -7.274]], "the_16_nearest_atoms_from_the_guest_by_charge_Å": {"+1, not settled": [["N", 1.82, 0.42, 0.73], ["N", -1.14, 1.46, 0.78], ["N", -0.8, -1.78, 0.52], ["N", 0.38, 0.55, -1.9], ["C", -0.53, -2.95, 0.33], ["Si", -0.88, 1.46, -2.53], ["N", -2.32, 1.07, -1.69], ["Si", 1.89, 0.21, 2.42], ["Si", -0.94, 1.6, 2.46], ["Si", -2.64, 1.6, -0.05], ["N", 0.32, 0.57, 3.08], ["Si", 1.91, 0.14, -2.55], ["Si", 2.94, 1.44, -0.07], ["N", 2.11, -1.51, -2.18], ["N", 3.12, 1.06, -1.75], ["N", -0.59, 3.11, -2.11]], "0": [["N", 0.38, 0.41, -1.92], ["N", -0.76, -1.76, 0.6], ["N", 1.83, 0.42, 0.73], ["N", -1.14, 1.47, 0.78], ["C", -0.51, -2.94, 0.4], ["N", -2.29, 1.05, -1.68], ["Si", -0.82, 1.47, -2.52], ["Si", -2.61, 1.6, -0.06], ["Si", 1.91, 0.22, 2.42], ["Si", -0.93, 1.61, 2.46], ["N", 0.34, 0.59, 3.09], ["Si", 1.93, 0.13, -2.56], ["Si", 2.95, 1.44, -0.06], ["N", 2.33, -1.5, -2.28], ["N", 3.12, 1.09, -1.75], ["N", -0.44, 3.06, -2.13]], "-2": [["N", 0.12, 0.95, -1.73], ["N", 1.6, 0.81, 0.95], ["N", -1.25, -1.6, 0.35], ["N", -1.35, 1.36, 0.88], ["N", 1.73, -1.12, -1.47], ["Si", 1.66, 0.38, -2.28], ["C", -0.91, -2.75, 0.43], ["Si", 1.67, 0.53, 2.6], ["Si", -1.15, 1.87, -2.32], ["Si", 2.72, 1.79, 0.11], ["Si", -1.16, 1.76, 2.51], ["Si", -2.85, 1.71, 0.14], ["N", -2.62, 1.38, -1.55], ["N", 0.1, 0.83, 3.28], ["N", 2.86, 1.48, -1.59], ["C", 2.57, -2.23, -1.33]], "-4, not settled": [["N", 0.4, 0.61, -1.87], ["N", -1.11, 1.44, 0.86], ["N", -0.8, -1.82, 0.35], ["N", 1.85, 0.28, 0.77], ["N", -2.27, 0.9, -1.63], ["Si", -2.57, 1.49, -0.04], ["C", -0.55, -3.0, 0.36], ["N", 0.34, 0.33, 3.08], ["Si", -0.9, 1.54, -2.56], ["Si", 1.88, 0.08, -2.51], ["Si", -0.78, 1.63, 2.57], ["Si", 1.98, -0.07, 2.49], ["Si", 2.97, 1.28, -0.02], ["N", 2.04, -1.59, -2.16], ["N", 3.15, 0.93, -1.71], ["N", -3.7, 0.43, 0.75]]}}}, "notes": {"on all the methods": ["Charges from +2 to −4 were calculated, in a supercell of 84 atoms whose images lie 10.9 Å apart. There, at one mean-value k-point, away from Γ, VASP relaxed 110 defect structures with PBEsol, and then, with r²SCAN, the best at each charge that the defect held. A relaxation stops, often at its first step in the second functional, once it is predicted to gain under 4 meV more in the first or 8 meV in the second (16 after its first step), and that gain is counted. One that runs out of steps may have up to 50 meV left. The size correction (after Kumagai and Oba) uses a static permittivity of 5.0 to 8.9 by axis. Of the structures in PBEsol, 52 began from random distortions, at charges of 0, −1, −2, −3 and −4, and four of these came to no usable end. Where PBEsol left other forms near the best there, the lowest few were relaxed in r²SCAN too. Last, five in PBEsol began from the best structure of a nearby charge. That stage, with its finds carried to nearby charges, lowered the first supercell's own state by 0.06 eV at −1, 0.47 eV at −2 and 0.11 eV at −3. Since the first supercell's size can decide between close structures, two more of them, at charges of −2 and −3, were relaxed in r²SCAN in a larger one too. No clearly lower state came of that. After all that, one more structure was supplied, since earlier runs suggested a lower state or a further stable charge. At −4 there was one that this study's own search had found and set aside, since atoms that it pushes outwards end in the far half of the first supercell. That one was relaxed in r²SCAN in the first supercell and, if it was sound there, in the larger one, which decides. That lowered r²SCAN's own state by 1.51 eV at −4. A form that had been set aside was also relaxed in PBEsol at any nearby charges that the defect held, and was supplied there only if it then seemed likely to win.", "An electron that might trap itself beside it wasn't sought.", "Every value leaves out spin–orbit coupling, which in r²SCAN hardly changes the host's gap. It is strong in the 5d shell of Hf, so any level or spin that involves that shell is less sure.", "The host was relaxed with its symmetry kept. On a coarser k-mesh that both codes took, VASP's gap with the supercell's PAW files differs from our DFT code's in HSE06 by +0.001 eV (+0.0%), and in DD-RSH-CAM by +0.026 eV (+0.4%).", "DD-RSH-CAM's share of exact exchange comes from the electronic permittivity in r²SCAN, and wasn't made self-consistent. Fitted to the screening in the random-phase approximation on r²SCAN's bands, its inverse range is 1.31 Å⁻¹.", "The search can still miss a lower structure. In 91 settled defects of a random sample, twelve further random starting structures at each charge that they held lowered the least energy at some Fermi level by over 0.1 eV in 11, in r²SCAN's first supercell. The median of those falls was 0.4 eV (17% of the gap), and the largest 1.9 eV. Counting unstable charges too, 27 of 424 states fell by over 0.1 eV. This record's values include no such further random structures.", "At a charge of −1, −2 and −3, the stage with random starts replaced the search's earlier state, for a gain of under 0.5 eV. That earlier state may not have gone on to any larger supercell or hybrid, where it could be the lower. ", "To scale any error here, 0.1 eV is 1.7% of this crystal's gap in HSE06. The tests and other runs of ours that the methods' notes cite mostly used earlier builds of the programs."], "on r²SCAN": ["Aligned by the mean electrostatic potential, HSE06's valence-band top lies 0.61 eV below r²SCAN's, and its conduction-band bottom 0.23 eV above r²SCAN's, whose gap is 4.94 eV with the supercell's settings. Unless it is said below, a deep level stays put while those edges move, so its depth changes by that edge's shift.", "With r²SCAN, VASP also relaxed the states that are stable or nearly so in a larger supercell, of 168 atoms whose images lie 13.9 Å apart, and corrected them likewise. That changed their energies by +0.03 eV at +1 with the hole trapped, +0.01 eV at 0, +0.06 eV at −1, +0.11 eV at −2, +0.21 eV at −3 and +0.09 eV at −4. The results include those changes, while the structures and the relaxation that follows a capture are the first cell's. Any other charge takes the change of the nearest one that was repeated without a trapped carrier. Counting from the valence-band top, the first cell alone gave (+1/0) at 0.36 eV; (0/−2) at 4.68 eV; (−2/−4) at 5.15 eV. Not all of that is settled.", "The level (0/−2) takes more than one electron at once (negative U), and there the charge −1 lies 0.22 eV higher.", "At a charge of 0, it has 4 N at 2.01 Å, where Si had 4 N at 1.69 to 1.73 Å, and lies 0.3 Å off the site, and one N atom has moved 0.8 Å away from the defect's site. At a charge of −2, it has 4 N at 1.98 to 2.11 Å, where Si had 4 N at 1.69 to 1.73 Å, and lies 0.5 Å off the site, and one C atom has moved 1.2 Å towards the defect's site. At a charge of −4, it has 4 N at 2.01 Å, where Si had 4 N at 1.69 to 1.73 Å, and 4 C atoms have moved 0.9 to 1.1 Å off their sites. At a charge of +1 the defect has the localised hole. 27% of its orbital is on one N, with 36% in all on two more N nearby. The first N's bond to C, of 1.20 Å, hardly changes, and its bond to Si, of 1.68 Å, lengthens by 0.04 Å. Farther out, one N at 7.37 Å moves most, by 0.22 Å.", "By these energies the crystal can't form from N₂ at 1000 K and 1 bar (−1.03 eV for N), so, of the growths that its competing phases allow, the one that needs the least of that gas is taken, whether or not it is the best. These energies put the crystal 82 meV per atom above its competing phases of other formulas, so it is taken as level with them, which narrows the chemical potentials' range or fixes them.", "At a charge of −2 the defect can capture a hole from the valence-band top, which frees 4.51 eV. The atoms then move, by 9.8 amu^½ Å in mass-weighted distance, and give 2.51 eV to phonons, so the emission peaks at 2.00 eV. Of that relaxation, 0.11 eV is the correction for the cell's size, mostly for the ions' polarisation beyond it. The motion and its forces are only those within the cell. Any error in HSE06's gap passes into these energies. So this capture's relaxation probably includes a step from one well to another, which one pair of parabolas doesn't describe, and no phonon energy, Huang–Rhys factor, barrier or width is given. This capture is at the level (−1/−2), 4.51 eV above the valence-band top and 1.26 eV below the conduction-band bottom. That isn't among the levels above, since the state at a charge of −1 misses being stable by 0.22 eV where it comes nearest. In that state, with one unpaired electron and 62% of the atoms' spin on one Hf and one N, it has 4 N at 2.03 to 2.12 Å and 1 C at 2.43 Å, where Si had 4 N at 1.69 to 1.73 Å, and lies 0.6 Å off the site, and one N atom has moved 1.3 Å away from the defect's site. This isn't the light of a transition within Hf's own d or f shells, which wasn't calculated. The hole is taken from its band's edge, though by this method it first traps itself in this crystal, by 0.30 eV, which would lower the zero-phonon line by as much. In our tests of an earlier version of this method in GaN, emission peaks were 0.15 to 0.9 eV too low, or 4 to 26% of its gap.", "Where Hf has a partly filled d or f shell, its levels are less sure, since r²SCAN misplaces such a shell. The study stops at a charge of −4, though the defect may have room for more electrons. So a level may be missing, and the formation energy too high where the Fermi level is high.", "At a charge of −4, but for the move of the conduction-band bottom to HSE06's, electrons are bound hardly more deeply than in the perfect crystal, if at all, and may lie on the host. So that charge isn't counted. A hole traps itself beside it by 0.34 eV, and in the perfect crystal by 0.30 eV, so the defect hardly binds it, and the energy and levels at a charge of +1 aren't counted. Whether a charge more negative than −2 is stable isn't known, since that turns on an energy that this method can't give.", "These numbers aren't settled, and are only for information. With the Fermi level at the valence-band top, the formation energy came out at 3.19 eV at a charge of +2, 0.97 eV at +1, 16.44 eV at −3 and 21.04 eV at −4. A localised carrier's energy is from an orbital of the distorted cell without it, and moves with its band edge from r²SCAN to HSE06. Counted from the valence-band top, the runs put the level (+1/0) at 0.34 eV and the level (−2/−4) at 5.14 eV.", "With the Fermi level less than 0.39 eV below the conduction-band bottom its energy is below zero, so it would form until it had pushed the Fermi level back. No growth is in equilibrium with so unstable a crystal. ", "The supercell's shape and volume were held, and the strain around this Hf reaches its images, so the formation energies may be too high or too low.", "In GaN, two holes that spread as far over their neighbours as this one still came out about 0.2 eV too deep, or 6% of its gap, in the larger supercell. By this method, the last electron at a charge of −2 is bound hardly more deeply, if at all, than one that traps itself in the perfect crystal, which gains 1.38 eV with its self-interaction avoided. So it may belong or pass to the host, and that charge may not be stable. HSE06 often makes so wide a gap too narrow, by a few tenths of an eV or, in the widest, by over 2 eV, so levels may lie further from one edge or both than is given, and one just inside the true gap may be missed. The edges' error also passes into the formation energies of charged states, and of those with a shallow or localised carrier.", "The chemical potentials rest on energies at 0 K in r²SCAN, by our DFT code, of the elements, the host and any competing phases, each relaxed within its symmetry and searched for lower magnetic states in small cells. Those phases were picked from lists of known and predicted crystals by earlier calculations and learned potentials' estimates, so one may have been missed. Unmeasured cells that seem to be only the host with a little of the guest weren't counted.", "The potentials depend on a compound of which our lists have no measured structure. If it isn't really so stable, the defect would usually cost less.", "Only the nearest neighbours are listed, so longer bonds may be left out."], "on HSE06": ["Our DFT code then relaxed the perfect cell and eleven of the defect's structures in HSE06, on the same lattice. The perfect cell's atoms moved by up to 0.01 Å, which gained 0.07 eV, and the defect's structures were given the same moves beforehand. The valence-band top and the gap of 5.78 eV are HSE06's by our DFT code for the crystal's own cell, whose atoms were relaxed likewise, but on a k-mesh and with its symmetry kept. That widened the gap by 0.01 eV.", "At each structure's end our DFT code searched for a lower electronic state, with the net spin free. The atoms were held in that search, so it can miss a state that is lower only once they have moved. For the states that count it found none more than 0.03 eV lower.", "At a charge of −1 the defect was also relaxed from the structure and spin that it has in DD-RSH-CAM, which gave no clearly lower state that it holds tightly. At a charge of −2 the defect was also relaxed from the structure and spin that it has in DD-RSH-CAM, which gave no clearly lower state that it holds tightly. At a charge of −4 the defect was also relaxed from the structure and spin that it has in DD-RSH-CAM, which gave no clearly lower state that it holds tightly. Last, this hybrid relaxed the defect straight from each supplied structure. At −4 that gave the state that counts, whose gain on relaxing is from there.", "With r²SCAN, VASP also relaxed the states that are stable or nearly so in a larger supercell, of 168 atoms whose images lie 13.9 Å apart, and corrected them likewise. That changed their energies by +0.03 eV at +1, +0.01 eV at 0, +0.06 eV at −1, +0.11 eV at −2, +0.21 eV at −3 and +0.09 eV at −4. HSE06 wasn't run in that cell, and its energies at those charges are given the same changes. Any other charge takes the change of the nearest one that was repeated without a trapped carrier. Where its own hole is spread and not trapped, that state takes the change of the one without it.", "Its levels in HSE06 aren't settled, since the study in r²SCAN, with self-interaction taken out, traps a hole on it, and the hybrid binds it less than that study does, and by under 0.6 eV if at all, starting from a structure from that study.", "Counting from the valence-band top, the study from r²SCAN's energies, in HSE06's gap of 5.77 eV on r²SCAN's structure, has (+1/0) at 0.34 eV; (0/−2) at 4.72 eV; (−2/−4) at 5.14 eV. That study's energy at a charge of +1 isn't plain r²SCAN's, whose self-interaction tends to spread a carrier. The trapped hole's energy is taken from its orbital, as calculated in the same structure without that carrier. Not all of that study's levels are settled.", "These further numbers aren't settled. A state at a charge of +1 isn't counted, since some of the charge is in a band. If it is counted, then by HSE06's own states, at +2, +1, 0, −1, −2, −3 and −4, (+1/0) lies 0.07 eV inside the valence band, (0/−2) lies 1.05 eV below the conduction-band bottom and (−2/−4) lies 0.64 eV below the conduction-band bottom. The energy of so spread a hole depends on the cell. At its one k-point, the perfect crystal's highest filled level lies 0.08 eV below the valence-band top, and the hole gains up to 0.12 eV by exchange with itself."], "on DD-RSH-CAM": ["Our DFT code then relaxed the perfect cell and eleven of the defect's structures in DD-RSH-CAM, on the same lattice. The perfect cell's atoms moved by up to 0.05 Å, which gained 0.36 eV, and the defect's structures were given the same moves beforehand. The valence-band top and the gap of 7.46 eV are DD-RSH-CAM's by our DFT code for the crystal's own cell, whose atoms were relaxed likewise, but on a k-mesh and with its symmetry kept. That widened the gap by 0.04 eV. DD-RSH-CAM's share of exact exchange falls from 100% at short range to 30% at long range, which is the inverse of the crystal's electronic permittivity, and is half way between at 0.4 Å.", "The study in r²SCAN has these doubts. At a charge of −4, but for the move of the conduction-band bottom to HSE06's, electrons are bound hardly more deeply than in the perfect crystal, if at all, and may lie on the host. So that charge isn't counted. A hole traps itself beside it by 0.34 eV, and in the perfect crystal by 0.30 eV, so the defect hardly binds it, and the energy and levels at a charge of +1 aren't counted. Whether a charge more negative than −2 is stable isn't known, since that turns on an energy that this method can't give. The hybrid started only from what was supplied, and from that study's structures and what those became in the other hybrid, so a level beside a charge of +1 and −4 isn't settled here either.", "At each structure's end our DFT code searched for a lower electronic state, with the net spin free. The atoms were held in that search, so it can miss a state that is lower only once they have moved. For the states that count it found none more than 0.03 eV lower.", "At a charge of −1 the defect was also relaxed from the structure and spin that it has in HSE06, which gave no clearly lower state that it holds tightly. At a charge of −2 the defect was also relaxed from the structure and spin that it has in HSE06, which gave no clearly lower state that it holds tightly. At a charge of −4 the defect was also relaxed from the structure and spin that it has in HSE06, which gave no clearly lower state that it holds tightly. Last, this hybrid relaxed the defect straight from each supplied structure. At −4 that gave the state that counts, whose gain on relaxing is from there.", "With r²SCAN, VASP also relaxed the states that are stable or nearly so in a larger supercell, of 168 atoms whose images lie 13.9 Å apart, and corrected them likewise. That changed their energies by +0.03 eV at +1, +0.01 eV at 0, +0.06 eV at −1, +0.11 eV at −2, +0.21 eV at −3 and +0.09 eV at −4. DD-RSH-CAM wasn't run in that cell, and its energies at those charges are given the same changes. Any other charge takes the change of the nearest one that was repeated without a trapped carrier. Where its own hole is spread and not trapped, that state takes the change of the one without it.", "As the Fermi level rises through the gap, the defect's charge seems to go from +1 to 0, then −2, then −4. (+1/0) isn't settled, and came out 0.57 eV above the valence-band top and 6.89 eV below the conduction-band bottom. (0/−2) lies 5.86 eV above the valence-band top and 1.60 eV below the conduction-band bottom. It takes more than one electron at once (negative U), and there the charge −1 lies 0.17 eV higher. (−2/−4) isn't settled, and came out 6.25 eV above the valence-band top and 1.21 eV below the conduction-band bottom. It takes more than one electron at once (negative U), and there the charge −3 lies 0.62 eV higher.", "Counting from the valence-band top, the study from r²SCAN's energies, in HSE06's gap of 5.8 eV, has (+1/0) at 0.34 eV; (0/−2) at 4.72 eV; (−2/−4) at 5.14 eV. That puts (+1/0) 5.43 eV, (0/−2) 1.05 eV and (−2/−4) 0.63 eV below HSE06's conduction-band bottom. That study's energy at a charge of +1 isn't plain r²SCAN's, whose self-interaction tends to spread a carrier. The trapped hole's energy is taken from its orbital, as calculated in the same structure without that carrier. Not all of that study's levels are settled.", "At a charge of 0, it has 4 N at 2.01 Å, where Si had 4 N at 1.69 to 1.73 Å, and one N atom has moved 0.7 Å away from the defect's site. At a charge of +1, with one unpaired electron and 74% of the atoms' spin on two N, it has 4 N at 2.01 Å, where Si had 4 N at 1.69 to 1.73 Å, and lies 0.3 Å off the site, and one N atom has moved 0.7 Å away from the defect's site. At a charge of −2, it has 4 N at 1.97 to 2.04 Å, where Si had 4 N at 1.69 to 1.73 Å, and lies 0.3 Å off the site, and 2 C atoms have moved 0.9 to 1.1 Å off their sites. At a charge of −4, it has 4 N at 2.01 Å, where Si had 4 N at 1.69 to 1.73 Å, and 4 C atoms have moved 0.9 to 1.1 Å off their sites.", "At a charge of +2 it can rearrange, but the best such structure that was found misses being stable by 0.62 eV where it comes nearest: it has 6 N at 2.01 to 2.41 Å and 1 C at 2.28 Å, where Si had 4 N at 1.69 to 1.73 Å (of which 1 N is now 3.27 Å away), and lies 1.4 Å off the site, and 2 N atoms have moved 1.4 to 1.7 Å off their sites, and two N have formed a bond of 1.37 Å.", "The defect's own relaxation in DD-RSH-CAM gained 0.93 eV at +2, 0.16 eV at +1, 0.11 eV at 0, 0.27 eV at −1, 0.27 eV at −2, 0.21 eV at −3 and 0.22 eV at −4. With self-interaction taken out, the study in r²SCAN traps a hole 0.34 eV from the valence-band top, at a charge of +1. Methods can differ by half an eV or more on such a carrier, even on one structure.", "The following capture's numbers are only for information, and aren't settled, since one of its two states isn't counted as stable. At a charge of −2 the defect can capture a hole from the valence-band top, which frees 5.69 eV. The atoms then move, by 7.6 amu^½ Å in mass-weighted distance, and give 2.94 eV to phonons, so the emission peaks at 2.76 eV. Of that relaxation, 0.09 eV is the correction for the cell's size, mostly for the ions' polarisation beyond it. The motion and its forces are only those within the cell. Any error in DD-RSH-CAM's gap passes into these energies. So this capture's relaxation may include a step from one well to another, which one pair of parabolas doesn't describe, and no phonon energy, Huang–Rhys factor, barrier or width is given. This capture is at the level (−1/−2), 5.69 eV above the valence-band top and 1.77 eV below the conduction-band bottom. That isn't among the levels above, since the state at a charge of −1 misses being stable by 0.17 eV where it comes nearest. In that state, with one unpaired electron and 65% of the atoms' spin on one Hf, it has 4 N at 2.05 to 2.13 Å, where Si had 4 N at 1.69 to 1.73 Å, and lies 0.5 Å off the site, and one N atom has moved 1.3 Å away from the defect's site.", "Where Hf has a partly filled d or f shell, its levels are less sure, since its starting structures and spins come mostly from semilocal functionals, and a hybrid too can misplace such a shell. The study stops at a charge of −4, though the defect may have room for more electrons. So a level may be missing where the Fermi level is high.", "In the study in r²SCAN, the last electron at a charge of −2 is bound hardly more deeply, if at all, than one that traps itself in the perfect crystal, which gains 1.38 eV with its self-interaction avoided. So it may belong or pass to the host, and that charge may not be stable.", "The search can miss holes that are trapped on separate anions, and the hybrid was given a further start for them only where its notes say so, on one choice of atoms. So a state with several holes may lie lower than any here, by some tenths of an eV or more, which would move or add levels on the valence band's side.", "Only the nearest neighbours are listed, so longer bonds may be left out."]}, "run_times": ["HSE06 single point, with a search for lower states, in our DFT code (84 atoms): 262 s on 8 vCPUs (AMD EPYC).", "HSE06 relaxation, with a search for lower states, in our DFT code, 12 runs (84 atoms): 236 to 1,449 s each on 8 vCPUs (AMD EPYC, Intel Xeon).", "HSE06 band edges of the host in our DFT code (14 atoms): 15 s on 16 vCPUs (AMD EPYC).", "HSE06 relaxation of the host's own cell in our DFT code (14 atoms): 46 s on 8 vCPUs (Intel Xeon).", "HSE06 band edges of the host in our DFT code (14 atoms): 40 s on 8 vCPUs (AMD EPYC).", "DD-RSH-CAM single point, with a search for lower states, in our DFT code, 2 runs (84 atoms): 283 to 812 s each on 8 vCPUs (AMD EPYC).", "DD-RSH-CAM relaxation, with a search for lower states, in our DFT code, 13 runs (84 atoms): 471 to 4,662 s each on 8 vCPUs (AMD EPYC, Intel Xeon).", "DD-RSH-CAM band edges of the host in our DFT code (14 atoms): 22 s on 16 vCPUs (AMD EPYC).", "DD-RSH-CAM relaxation of the host's own cell in our DFT code (14 atoms): 86 s on 8 vCPUs (AMD EPYC).", "DD-RSH-CAM band edges of the host in our DFT code (14 atoms): 120 s on 8 vCPUs (Intel Xeon).", "r²SCAN single point, with a search for lower states, in our DFT code, 5 runs (84 atoms): 35 to 68 s each on 8 vCPUs (AMD EPYC, Intel Xeon).", "r²SCAN single point of a reference in our DFT code, 2 runs (2 atoms): 3 to 11 s each on 8 vCPUs (AMD EPYC).", "G₀W₀ of the host in our DFT code (14 atoms): 20 s on 16 vCPUs (Intel Xeon).", "G₀W₀ of a doped supercell in our DFT code, 2 runs (84 atoms): 106 to 236 s each on 16 vCPUs (Intel Xeon)."]}